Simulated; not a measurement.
{"formula": "Bi2W2O9", "space_group": "Pbcn", "property": "dielectric response", "method": {"name": "r²SCAN perturbation theory, at 0 K", "program": "dft", "known_error": "In our tests of r²SCAN on salts of Pb or Bi, without spin–orbit coupling, the static permittivity was typically 17% from the measured one and up to 68% (12 crystals), and no electronic permittivity under 10 was compared with a measurement."}, "notes": ["The indices and the reflectance, at normal incidence, hold well below the gap and above the vibrations, and the polarisability is by Clausius and Mossotti's relation. A single permittivity is a mean over directions, and the single index and the reflectance follow from the mean electronic permittivity. The principal indices are listed lowest first, and the birefringence is their spread.", "Tensors have x along a and y in the plane of a and b, and a Born tensor is that of the atom at its site's listed position, with a row for each direction of the field. An element's sites are numbered in the structure's order.", "The listed frequencies are harmonic, at Γ and transverse, with each degenerate set given once. Stability away from Γ wasn't calculated."], "caution": "Some of these results are doubtful; see the notes after them.", "values": {"static_permittivity": 40.4, "electronic_permittivity": 5.58, "ionic_permittivity": 34.9, "refractive_index": 2.36, "principal_refractive_indices": [2.301, 2.366, 2.418], "birefringence": 0.117, "reflectance_below_the_gap": 0.164, "electronic_polarisability_Å3_per_formula_unit": 25.5, "static_permittivity_tensor": [[56.0, 0, 0], [0, 34.7, 0], [0, 0, 30.6]], "electronic_permittivity_tensor": [[5.85, 0, 0], [0, 5.6, 0], [0, 0, 5.3]], "born_charges_e": [{"site": "Bi", "mean": 4.7, "tensor": [[4.51, 0.79, 0.52], [0.33, 4.8, -0.24], [0.02, -0.27, 4.79]]}, {"site": "W", "mean": 7.87, "tensor": [[8.84, -0.76, -0.33], [0.17, 8.0, 0.41], [0.2, -0.58, 6.75]]}, {"site": "O1", "mean": -3.21, "tensor": [[-7.26, 0, 1.82], [0, -1.08, 0], [0.63, 0, -1.28]]}, {"site": "O2", "mean": -2.41, "tensor": [[-1.12, -0.21, -0.16], [-0.12, -3.17, -2.11], [-0.17, -2.02, -2.93]]}, {"site": "O3", "mean": -2.73, "tensor": [[-1.47, 0.35, 0.04], [0.49, -3.94, -2.23], [0.19, -2.01, -2.78]]}, {"site": "O4", "mean": -2.95, "tensor": [[-4.47, 1.18, -1.06], [1.06, -2.17, -0.15], [-0.62, -0.14, -2.22]]}, {"site": "O5", "mean": -2.87, "tensor": [[-2.66, -0.2, -0.25], [-0.47, -2.98, -0.14], [-0.19, 0.17, -2.96]]}], "infrared_active_frequencies_cm-1": [37, 41, 49, 62, 64, 81, 86, 94, 106, 106, 151, 153, 159, 160, 164, 164, 210, 210, 215, 218, 243, 249, 261, 263, 278, 283, 294, 301, 306, 313, 314, 318, 333, 340, 341, 374, 403, 403, 403, 412, 427, 433, 438, 511, 534, 652, 676, 713, 738, 755, 796, 847, 847, 917, 962, 1010], "permittivity_that_each_adds": [0.0, 2.87, 4.63, 0.71, 8.44, 2.71, 0.07, 0.0, 0.7, 0.0, 0.4, 0.28, 0.05, 0.71, 0.1, 0.01, 0.1, 0.08, 0.17, 0.86, 1.31, 0.4, 0.02, 2.33, 0.45, 0.86, 1.02, 0.2, 0.02, 0.03, 0.49, 0.98, 1.36, 0.01, 0.03, 0.01, 0.01, 0.0, 0.0, 0.0, 0.0, 0.14, 0.1, 0.59, 0.01, 0.13, 0.3, 0.6, 0.33, 0.04, 0.05, 0.06, 0.0, 0.09, 0.0, 0.0], "other_optical_frequencies_cm-1": [28, 28, 43, 48, 52, 63, 64, 66, 67, 72, 77, 79, 83, 85, 86, 96, 98, 104, 106, 109, 113, 137, 140, 142, 144, 150, 158, 164, 164, 183, 184, 191, 193, 204, 205, 215, 225, 239, 248, 260, 267, 271, 272, 273, 298, 299, 300, 305, 307, 310, 311, 314, 319, 321, 322, 323, 326, 329, 329, 340, 349, 379, 409, 420, 420, 420, 421, 427, 428, 433, 436, 437, 439, 450, 465, 465, 524, 540, 549, 590, 594, 594, 654, 696, 697, 712, 736, 736, 738, 738, 798, 798, 853, 853, 1010, 1025, 1025], "highest_polar_longitudinal_frequency_cm-1": 1011}, "structure": {"cell": {"a": 23.836, "b": 5.436, "c": 5.458}, "sites": [["Bi", "8d", 0.1963, 0.2282, 0.1342], ["W", "8d", 0.0764, 0.2543, 0.6666], ["O", "4c", 0, 0.6911, 0.25], ["O", "8d", 0.0655, 0.0424, 0.4254], ["O", "8d", 0.0879, 0.4694, 0.9937], ["O", "8d", 0.1515, 0.1809, 0.7268], ["O", "8d", 0.2498, 0.012, 0.4141]], "relaxed_in": "r²SCAN", "starting_structure": "a measured one from the Crystallography Open Database"}, "ground_state": {"method": "r²SCAN", "program": "dft", "energy_above_hull_meV_per_atom": 0, "magnetic_order": "none"}, "notes_on_the_results": {"notes": ["The k-mesh may be coarse for the vibrations. It wasn't refined further, since a small error in their forces would change the static permittivity by under 4%.", "Of the 34.9 that the ions add to the mean permittivity, 8.44 comes from the vibration at 64 cm⁻¹ (kinetic energy 84% Bi), 4.63 from that at 49 cm⁻¹ (57% Bi and 34% W) and 2.87 from that at 41 cm⁻¹ (52% W, 32% Bi and 16% O). The polar vibrations' mean frequency, weighted by what each adds and taken over inverse squares, is 73 cm⁻¹.", "The lowest optical vibration's kinetic energy is 84% Bi, and the highest one's 99% O.", "The structure's symmetry forbids piezoelectricity.", "The remaining notes are on the crystal's structure and ground state.", "The crystal's relaxation began in space group Pna2_1 with 52 atoms in the primitive cell, and ended within 0.03 Å of the higher symmetry of space group Pbcn.", "Without spin–orbit coupling, a wide gap in r²SCAN of an oxide of Bi is typically within about 10% of the measured edge of absorption."]}, "run_times": {"this_property": ["r²SCAN DFPT Γ-point phonons, permittivity and Born charges with their ground state (52 atoms, 24 k-points, further k-points of its own for the field's response): 12 min on 16 vCPUs (AMD EPYC)."]}}